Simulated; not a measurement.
{"material": "amorphous Al₅₆Hf₄₄ oxynitride with 5% N", "nominal_atomic_percent": {"Al": 20.91, "Hf": 16.43, "N": 3.13, "O": 59.53}, "how_its_cells_were_made": "The learned potential PET-MAD-S 1.6 cooled 6 melts of about 100 atoms (starting temperature 4100 to 4500 K) at 91 to 98 K/ps, with its pressure corrected to DFT's, to 45% of their starting temperature, and then to 300 K in a few ps. VASP, in r²SCAN+rVV10 without spin, then relaxed each glass's atoms and volume at 0 K. Springs kept the hot anions from pairing. So fast a quench leaves more disorder than a real glass has, and the composition may really crystallise or unmix.", "cell": "Number 3 of 6. One cell's values scatter about the glass's.", "atoms_in_the_cell": {"Al": 21, "Hf": 16, "N": 3, "O": 59}, "structure": {"method": "A learned potential's quench, last relaxed in r²SCAN+rVV10 by our DFT code.", "cubic_cell_side_angstrom": 10.56, "positions_angstrom": {"Al": [[5.72, 6.88, 6.25], [6.07, 3.35, 5.43], [6.78, 4.45, 8.16], [5.82, 6.01, 3.82], [2.97, 6.37, 4.3], [8.48, 8.6, 6.1], [7.75, 9.12, 9.66], [0.2, 7.28, 4.71], [2.48, 0.85, 10.35], [4.83, 1.71, 1.96], [2.3, 3.52, 1.18], [8.36, 4.07, 10.48], [4.83, 10.41, 9.61], [5.31, 4.29, 0.17], [2.76, 10.38, 7.31], [7.51, 1.43, 8.88], [8.42, 5.82, 4.27], [4.15, 3.97, 3.23], [7.66, 3.28, 2.37], [6.94, 7.88, 1.76], [4.21, 9.56, 1.88]], "Hf": [[1.14, 8.99, 1.94], [0.15, 0.16, 4.45], [9.82, 10.36, 8.02], [9.37, 6.74, 9.87], [10.12, 1.19, 0.51], [7.08, 0.18, 3.51], [8.62, 2.28, 5.77], [0.53, 5.62, 1.91], [3.33, 0.58, 4.49], [4.8, 7.52, 8.8], [6.28, 10.43, 6.71], [1.51, 5.72, 7.28], [3.58, 6.58, 1.19], [1.53, 8.35, 9.4], [1.43, 3.2, 4.86], [3.72, 2.96, 7.75]], "N": [[4.16, 0.46, 0.65], [4.15, 3.43, 1.34], [8.17, 0.97, 7.24]], "O": [[2.15, 5.23, 0.61], [1.24, 3.88, 2.6], [1.5, 2.14, 0.5], [5.3, 3.69, 9.07], [4.56, 6.85, 4.93], [1.74, 6.89, 5.52], [8.2, 0.25, 10.03], [0.25, 8.74, 3.76], [2.92, 4.6, 4.44], [10.08, 6.09, 3.55], [1.56, 1.43, 3.77], [10.54, 1.89, 5.76], [4.83, 3.84, 6.45], [8.05, 5.43, 9.14], [0.38, 7.44, 0.7], [9.87, 9.66, 6.07], [5.04, 10.52, 3.21], [7.77, 3.07, 9.18], [4.04, 2.23, 3.53], [9.74, 8.8, 9.4], [10.47, 0.04, 2.16], [7.42, 3.78, 6.57], [6.93, 6.13, 5.26], [8.97, 2.72, 1.13], [7.27, 6.54, 2.89], [4.31, 0.2, 6.33], [5.8, 4.17, 3.89], [1.23, 9.67, 7.98], [7.83, 7.7, 0.22], [4.38, 5.75, 2.78], [7.88, 9.0, 7.77], [10.39, 1.33, 9.13], [2.75, 9.69, 2.9], [2.74, 2.28, 6.02], [2.86, 7.04, 8.42], [5.15, 8.06, 1.8], [5.47, 8.42, 7.05], [2.9, 8.32, 0.55], [5.8, 6.03, 7.79], [7.2, 9.41, 5.17], [6.6, 1.85, 2.31], [6.49, 1.6, 5.26], [2.43, 4.28, 8.21], [9.2, 7.11, 5.55], [8.38, 3.97, 3.87], [1.29, 10.12, 0.09], [2.98, 1.2, 8.66], [4.92, 6.05, 10.38], [5.94, 9.01, 9.76], [6.92, 4.26, 1.0], [3.62, 9.39, 8.73], [0.33, 6.68, 8.53], [1.93, 10.24, 5.65], [9.66, 5.15, 0.56], [7.58, 9.4, 2.25], [0.5, 4.54, 6.06], [2.05, 6.91, 2.79], [5.85, 0.84, 8.56], [8.82, 1.03, 4.11]]}}, "density": {"method": "The volume that VASP's r²SCAN+rVV10 gave after the learned potential's quench.", "known_error": "It was 4% from the measured density (root mean square) in 45 oxide glasses and dense films.", "g_per_cm3": 6.22}, "thermal_conductivity": {"method": "Calculated by the harmonic theory of Allen and Feldman, in r²SCAN+rVV10 without spin, by our plane-wave PAW DFT code. That relaxed the cell's atoms again at its volume, to 0.003 eV/Å, and found its force constants by perturbation theory, at 500 eV and Γ. They were interpolated to 4×4×4 wavevectors, with the long-ranged forces of the Born charges. A mode's diffusivity sums its couplings to the others by the heat flux, and we gave that sum's delta function a Gaussian's standard deviation of 1.4 meV, which is four spacings of the lower half of the modes. The modes have Bose–Einstein statistics, and the structure is frozen at every temperature. Anharmonicity, the long free paths of sound waves, any electrons' heat and a film's interfaces are left out.", "known_error": "It usually reads low, and it failed its check on films. For about 55 bulk oxide glasses at room temperature, it gave a median 0.8 of the measured value, and 0.65 to 1.1 for eight in ten. About a quarter of those were measured as diffusivities, which we multiplied by our own heat capacities. For 19 oxide and nitride films the median was 0.8 too, but that range was 0.5 to 1.6, and it predicted the changes between one laboratory's films no better than assuming none. In–Zn and In–Ga–Zn oxides read 0.45 to 0.75, and no oxide of Hf or Zr could be checked. Other temperatures are nearly unchecked, and the cold values can be much lower still, as Si₃N₄'s was at 100 K.", "at_300_k_w_per_m_k": 0.847, "along_x_y_and_z_at_300_k_w_per_m_k": [0.871, 0.814, 0.856], "by_temperature_w_per_m_k": {"100 K": 0.352, "150 K": 0.523, "200 K": 0.662, "250 K": 0.768, "300 K": 0.847, "400 K": 0.95, "500 K": 1.01, "600 K": 1.05}}, "dielectric_response": {"method": "Perturbation theory in r²SCAN+rVV10 by our DFT code, on a shifted 2×2×2 mesh, with the ions' part from the harmonic modes at Γ. One soft mode can dominate that part in a cell.", "known_error": "These weren't themselves checked against measurements. In 356 oxide cells both constants were a median 2% above those of a method in VASP, whose static constant erred by about 25% against measured oxides. That one was 1.6 to 1.8 times too high for five of nine films with much La or Zr, and only 0.4 to 0.6 of the four highest measured constants, those of Nb₂O₅, SrTa₂O₆, LaLuO₃ and a bismuth borate.", "electronic_dielectric_constant": 3.56, "static_dielectric_constant": 13.0, "mean_born_charges_e": {"Al": 2.87, "Hf": 4.65, "N": -2.42, "O": -2.16}}, "run_times": ["r²SCAN+rVV10 relaxation, perturbation theory with a field and Allen–Feldman sums in our DFT code (99 atoms): 574 s on 16 vCPUs (AMD EPYC)."]}